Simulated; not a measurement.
{"formula": "Cs3BiPa2O9", "space_group": "P-3m1", "property": "orbital make-up of the electronic states", "method": {"name": "r²SCAN, with Löwdin's projections of the states", "program": "our DFT code", "known_error": "In our tests on 61 crystals, our DFT code and VASP agreed within 0.05 eV on a centre and 1 point on a share nine times in ten, but another choice of orbitals often changes a share by 10 to 60% of itself, and typically moves a centre by 0.1 eV, or by 0.3 for an early metal's d and 0.7 for a metal's p."}, "notes": ["Our DFT code projects the states on free atoms' orbitals, made orthogonal by Löwdin's method, and our own script averages over energy, so counts and shares are approximate.", "A shell's centre is the mean energy of the middle 80% of its filled states, over all its element's atoms, and its marks are the means around their 10% and 90% points. Its count includes its share of the bonds, so a formally empty shell has one too.", "What a shell has below the lowest energy that is counted, as in the 2s bands of N, O and F, is left out, so its count can be short.", "Energies are from the valence-band top, and states are counted down to −12 eV, or −17 for Cs 5p and Bi 6s. A shell may have gaps between its marks, so its centre is a mean and needn't be a level. Weight in a distant band can pull a mark far out, and the centre too.", "In reality the 5f states of Pa are much changed by spin–orbit coupling and by correlation, which are left out, so their figures are only a rough guide.", "The shares of the highest filled and the lowest empty state are means over any states that are degenerate with them. Those within 0.3 eV can differ, since a flatter band nearby can outweigh that state.", "The rest of the states lies in shells that aren't named, such as most elements' outer s, or in no orbital, as between the atoms. Most metals' empty p shells aren't projected on, so their neighbours' counts and shares take in part of that weight.", "The empty d shell of Cs isn't projected on, so the other atoms' shares take in part of that weight.", "The d shell of Pa is wide enough to take in part of the neighbours' states, so its weight in the filled states can be too high.", "These states are calculated without spin–orbit coupling, which would split Bi 6p and Cs 5p.", "The remaining notes are on the crystal's structure and ground state.", "Few compounds of Pa have been made, so a missing competing phase is likelier than usual.", "Where empty 5f levels set the gap, that in r²SCAN can be far narrower than a hybrid functional's, and we haven't tested it against measurement.", "With spin–orbit coupling a gap in r²SCAN is usually too narrow, so it needn't be nearer the real one than the gap without."], "values": {"filled_shells": {"Cs 5p": {"electrons_per_atom": 5.9, "centre_eV": -5.85, "lower_mark_eV": -6.3, "upper_mark_eV": -3.3}, "Bi 6s": {"electrons_per_atom": 1.2, "centre_eV": -8.55, "lower_mark_eV": -12.2, "upper_mark_eV": -7.8}, "Bi 6p": {"electrons_per_atom": 1.2, "centre_eV": -3.68, "lower_mark_eV": -5.2, "upper_mark_eV": -1.9}, "Pa 6d": {"electrons_per_atom": 1.7, "centre_eV": -2.75, "lower_mark_eV": -6.1, "upper_mark_eV": -1.4}, "Pa 5f": {"electrons_per_atom": 1.5, "centre_eV": -1.48, "lower_mark_eV": -3.1, "upper_mark_eV": -0.7}, "O 2p": {"electrons_per_atom": 4.8, "centre_eV": -1.5, "lower_mark_eV": -3.8, "upper_mark_eV": -0.3}}, "shares_within_0.3_eV_of_the_valence_band_top_percent": {"O 2p": 91, "Pa 5f": 2, "the rest": 7}, "shares_within_0.3_eV_of_the_conduction_band_bottom_percent": {"O 2p": 44, "Bi 6s": 22, "Pa 5f": 21, "Pa 6d": 3, "the rest": 9}, "shares_of_the_highest_filled_state_percent": {"O 2p": 87, "Pa 5f": 2, "the rest": 11}, "shares_of_the_lowest_empty_state_percent": {"O 2p": 46, "Bi 6s": 24, "Pa 5f": 13, "Pa 6d": 7, "the rest": 9}}, "structure": {"cell": {"a": 6.197, "c": 7.592}, "sites": [["Cs", "1a", 0, 0, 0], ["Cs", "2d", "1/3", "2/3", 0.3351], ["Bi", "1b", 0, 0, 0.5], ["Pa", "2d", "1/3", "2/3", 0.829], ["O", "3e", 0.5, 0, 0], ["O", "6i", 0.1651, 0.8349, 0.6651]], "relaxed_in": "r²SCAN", "starting_structure": "a calculated one from the Alexandria database"}, "ground_state": {"method": "r²SCAN", "program": "our DFT code", "energy_above_hull_meV_per_atom": 18, "magnetic_order": "none"}, "notes_on_the_results": {"notes": ["The highest energy at which Cs 5p holds most of the states is −5.48 eV, and the next band begins 1.25 eV above that."]}, "run_times": {"this_property": ["Our DFT code, r²SCAN single point with density of states (15 atoms, 100 k-points, 968-point k-mesh for the density of states): 25 s on 16 vCPUs (Intel Xeon)."]}}